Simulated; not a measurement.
{"formula": "Cr", "space_group": "Im-3m", "property": "dilute substitutional solute", "of": {"solute": "La"}, "method": {"name": "r²SCAN supercell, relaxed in a fixed cell and corrected for its strain", "program": "dft", "known_error": "In pure non-magnetic metals, plain r²SCAN missed 22 measured heats of solution by 0.13 eV on average and up to 0.5, 32 changes of volume by 0.6 Å³ and up to 3.8, with transition metals' the worst, and 18 bindings with a vacancy by 0.07 eV and up to 0.2, and all three heats at saturation were 0.3 to 0.7 eV too high; no magnet was checked in this functional."}, "notes": ["One atom of La took the place of one of Cr in an antiferromagnetic supercell of 64 atoms that repeats every 10.3 Å, and the atoms were relaxed in the fixed cell.", "No site between the atoms was calculated. Each relaxation kept its starting symmetry, so a lower form with less would have been missed. Zero-point motion and the entropy of vibrations are left out.", "The remaining notes are on the crystal's structure and ground state.", "r²SCAN can give a metal moments that are too large, or that the real one lacks, and can choose the wrong order.", "r²SCAN's large moments on Cr made several metals' volumes over 5% too large in our tests."], "caution": "Some of these results are doubtful; see the notes after them.", "structure": {"cell": {"a": 2.961}, "sites": [["Cr", "2a", 0, 0, 0]], "relaxed_in": "r²SCAN", "starting_structure": "a measured one from the Crystallography Open Database"}, "values": {"replaces": "Cr", "heat_of_solution_from_its_element_eV": 4.98, "heat_of_solution_at_saturation_eV": 4.98, "change_of_volume_Å3_per_solute_atom": 25.7}, "ground_state": {"method": "r²SCAN", "program": "dft", "energy_above_hull_meV_per_atom": 0, "magnetic_order": "antiferromagnetic"}, "notes_on_the_results": {"notes": ["Its heat of solution is 4.98 eV, counted from double hcp La (space group P6_3/mmc). None of the compounds of La that were calculated would form first, so the heat at saturation is the same. The higher that is, the less dissolves.", "Relaxing moves the nearest atoms: 14 Cr by 0.11 Å outwards on average. By the cell's stress and the host's bulk modulus, each atom of La would swell the crystal by 25.7 Å³, or 198% of a mean atom's volume. For the fixed cell's strain, 0.17 eV has been taken off its energy there. For so large a misfit, larger cells changed the heats by up to 0.2 eV in our tests. The La has next to no moment.", "The remaining notes are on the crystal's structure and ground state.", "Its volume ends 8% larger than in the measured structure from which it began, which is beyond the usual error.", "Learned potentials relaxed some other structures of this formula and put them higher, and DFT didn't calculate them, so one may still be lower."]}, "run_times": {"this_property": ["Choice of a supercell: 4 s on 16 vCPUs (AMD EPYC).", "r²SCAN single point, 3 runs (2 atoms, 6,912 k-points, spin-polarised): 6 to 7 s each on 4 vCPUs (AMD EPYC), summing to 19 s.", "r²SCAN single point (64 atoms, 6×6×6 k-mesh, spin-polarised): 1.9 min on 16 vCPUs (AMD EPYC).", "r²SCAN relaxation in a fixed cell, 2 runs (64 atoms, 3×3×3 k-mesh, spin-polarised): 37 s (4 steps) and 65 s (7 steps) on 16 vCPUs (AMD EPYC).", "Together these used 60 vCPU-minutes.", "Its runs, timed or not, include those on the perfect crystal, but not any shared ones behind its elements' energies and its competing phases."]}}